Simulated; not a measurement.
{"title": "Selective deposition: binding and first reactions of Ru(tmm)(CO)₃ [tricarbonyl(trimethylenemethane)ruthenium] on bare TiC(100)", "notation": "A star marks what is bound to the surface. tmm is trimethylenemethane and CO is carbonyl.", "series": [{"series": "Selective deposition: Ru(tmm)(CO)₃ [tricarbonyl(trimethylenemethane)ruthenium] on each surface", "what_changes": "the surface"}, {"series": "Selective deposition: each precursor on bare TiC(100)", "what_changes": "the precursor"}], "method": {"slab": "The slab was cut from the bulk crystal, with 4 atomic layers. The lowest 2 are held at the bulk's places. For this record DFT relaxed all but the 52 held atoms of the slab's 104 (Ti₅₂C₅₂), in a periodic cell of 11.02 by 11.02 Å at 90° (1.21 nm²) that is 27.5 Å high.", "dft": "Plane-wave PAW DFT, with a cutoff of 540 eV (around which the plane waves fade out), a 3×3 mesh of k-points centred on Γ, Gaussian smearing of 0.2 eV and a dipole correction. Each gas is one molecule in a box, at the same cutoff. Structures were converged on r²SCAN+rVV10's own forces, to 0.03 eV/Å unless a doubt says otherwise, by our optimiser, in which a learned potential only chooses the next point. Each energy is then a single point with a search for lower electronic states, magnetic ones included. The values in optB88-vdW, rev-vdW-DF2 and RPBE are such single points on r²SCAN+rVV10's structures, and not those methods' own minima or saddles. RPBE has no dispersion term, so can put a state that dispersion binds, as it does a large adsorbed molecule, far too high.", "search_for_poses": "Poses of the whole molecule were proposed by the learned potential PET-MAD-S 1.6.0 and another learned potential, from 240 starts and by brief heating. DFT relaxed 7 of the lowest. The bound state is the lowest that stayed whole, of those and of the reactions' own starts, and a lower one may exist.", "search_for_reactions": "The sorts of reaction were chosen by rule, from the molecule's groups and the face's sites. Each was searched with the potential PET-MAD (PET-MAD-S 1.6, learned from r²SCAN without spin), with D3(BJ) added, from many docked starts at a few sites of each kind and from the lowest poses, by climbing from half-made bonds and by driving them. DFT followed the likeliest paths of the likeliest sorts, going by their tops and by how firmly their products are held. A product is its own path's, and a lower one may lie at another site. A saddle has a negative curvature in DFT, and was followed down on both sides. No barrier was searched for between the gas, the bound state and a path's own start. A lower path, or another reaction altogether, may exist.", "warnings": "The optimiser's points go through the program's interface for dynamics, which can warn of a trajectory's energy whenever the search jumps to an unrelated structure. A real change of electronic state at a given structure shows against its single point, and is then listed as a doubt.", "states": "All of these are r²SCAN+rVV10's, unless a key names another method. An atom's number is its place in the cell, and a bonded neighbour is any atom within about 1.3 times the sum of the covalent radii, which at a saddle can be a mere contact. Energies count from the surface before the step, with any arriving gas far away. An imaginary wavenumber is from DFT's curvature along a direction that the optimiser's model gave, so its size is a lower limit. Where a molecule has no bound empty level, its LUMO is a state of its box. The dipole is the whole cell's, and is positive where its positive end is on top. Lists of vibrations hold the other atoms still, and so can give a smaller imaginary one. Positions are those of the molecule and the atoms that hold it, with the vacuum along +z."}, "known_errors": ["This method's transition states missed our check against measurements: r²SCAN+rVV10 put 18 of 19, mostly of small molecules on silicon and metals, lower against the gas than experiments do, and was off by 0.38 eV on average (76% of their mean size, or 3.7 decades in a rate at 250 °C), and rev-vdW-DF2 by 0.30 eV (59%). A second check judged r²SCAN+rVV10's mean errors by pass marks that we fixed beforehand. Its measurements are mostly of small molecules, and its desorptions mostly of weakly bound ones, near 200 K. The 55 free-energy barriers to desorption from metals were 22% off, mostly too high, which passes, but is no better than guessing one value for all (rev-vdW-DF2 was 30% off, mostly too low, and misses). Without Au and Ag r²SCAN+rVV10's error is 32%, which would miss. The 31 on bare oxides and graphite were 18% off, which passes (rev-vdW-DF2 was 29% off, and misses). The 20 prefactors of desorption were 1.5 decades off, mostly too high, which only just passes, but is no better than guessing one value for all. The 16 free-energy barriers to a first reaction on metals were 26% off, mostly too low, which misses (rev-vdW-DF2 was 26% off, mostly too low, and misses). The 14 free-energy barriers to a layer's decomposition on metals were 51% off, mostly too high, which misses, and is no better than guessing one value for all (rev-vdW-DF2 was 50% off, and misses). The worst was four times too high, in a perfect layer that left its fragments no free site, and 3 more layers gave no value. The 10 chances that a precursor reacts at a collision were 4.2 decades off, too high in 8, which misses, and is no better than guessing one value for all (rev-vdW-DF2 was 4.0 decades off, too high in 8, and misses). About half of those references are our estimates from the dose that saturates a face, whereas the calculation is for its best site. The 12 chances that H₂ or CH₄ reacts at a collision with a metal were 1.6 decades off, too high in 12, which passes (rev-vdW-DF2 was 1.0 decades off, too high in 10, and passes). The 43 full layers' densities were 27% off, which misses. On metals the outcome was right for 42 of 43 molecules that react on heating, and 18 of 27 that leave whole, which misses. Another 5 of its slowest cases hadn't ended. No rate was checked for a precursor of Mo, Ru or Hf, on a native oxide, or for any precursor on a layer.", "In r²SCAN+rVV10, 39 bound states moved by 0.02 eV on average (1% of the binding), and by 0.2 eV at most. The tops of 34 fastest reactions moved by 0.11 eV (11% of the barrier): four were lower by 0.1 to 0.5 eV, and three were higher, the worst by 0.8 and 1.2 eV. Once a slower reaction's top fell by 0.5 eV, which made it the fastest. Both searches share their potentials and their rules for sites, so they can miss the same path.", "Outside the rates, energies are electronic ones, extrapolated to no smearing, with no zero-point, thermal or entropy terms and no spin–orbit coupling. They hold for this slab and coverage, and the slab's size wasn't varied for this case.", "The face is one ideal slab, without steps, defects or impurities other than any that its description names, and it carries one such molecule in each cell.", "These are calculated steps on ideal slabs, and no forecast of whether or where a film grows, even where the methods agree. A rule that we built on such steps called 22 of 50 published cases of selective deposition rightly (44%), where always saying “no selectivity” gets 25."], "doubts": ["Some of these results are doubtful; see the notes after them."], "binding": {"value": {"quantity": "adsorption energy, which is negative where it binds. With its sign turned it's the barrier to desorption, if none lies in the way of adsorption", "eV": {"r²SCAN+rVV10": -1.77, "optB88-vdW": -1.49, "rev-vdW-DF2": -1.47, "RPBE": 0.65}, "agreement": "The slab's 3 methods with dispersion agree on the sign, and span 0.30 eV, or 17% of r²SCAN+rVV10's value. RPBE, without dispersion, has the opposite sign to r²SCAN+rVV10."}, "relaxed_poses_above_the_lowest_in_r²SCAN+rVV10_eV": "0.00 (it reacted), 1.38, 1.39, 1.40, 1.45, 2.46, 2.57. These are the relaxations' own energies, before any search for a lower magnetic state.", "held_by": "2 bonds between its C and the face's C, 2 bonds between its O and the face's Ti, 3 bonds between its C and the face's Ti and 1 bond between its Ru and the face's C", "shortest_distances_Å": {"its C to the face's C": 1.4, "its O to the face's Ti": 2.09, "its C to the face's Ti": 2.32}, "its_most_stretched_bond": "C–O, by 13%", "states": {"the surface alone": {"bonded_neighbours_Å": {"C93": "Ti80 2.16, Ti86 2.16, Ti85 2.16, Ti84 2.16, Ti59 2.20", "C94": "Ti81 2.16, Ti82 2.16, Ti80 2.16, Ti86 2.16, Ti60 2.20"}, "bader_charges_e": {"C93": -1.74, "C94": -1.74}, "work_function_eV": 4.5, "dipole_e_Å": -0.26}, "the free molecule": {"bonded_neighbours_Å": {"Ru105": "C118 1.91, C116 1.91, C120 1.91, C107 2.08, C106 2.24, C109 2.24, C108 2.24", "C116": "O117 1.14, Ru105 1.91", "C118": "O119 1.14, Ru105 1.91"}, "bader_charges_e": {"Ru105": 0.9, "C116": 1.01, "C118": 1.01}, "homo_lumo_gap_eV": {"r²SCAN+rVV10": 5.03}}, "the bound molecule": {"bonded_neighbours_Å": {"C93": "C118 1.40, Ti80 2.27, Ti84 2.30, Ti86 2.34, Ti85 2.38, Ru105 2.37", "C94": "C116 1.43, Ti60 2.17, Ti82 2.19, Ti81 2.22, Ti86 2.25, Ti80 2.33", "Ru105": "8 C at 1.90 to 2.37", "C116": "O117 1.29, C94 1.43, Ru105 2.09, Ti81 2.40, Ti80 2.52", "C118": "O119 1.24, C93 1.40, Ru105 2.03, Ti85 2.32"}, "bader_charges_e": {"C93": -1.11, "C94": -1.28, "Ru105": 0.74, "C116": 0.48, "C118": 0.64, "sum over the atoms from the gas": -1.04}, "work_function_eV": 4.41, "dipole_e_Å": -0.2}}, "vibrations": {"method": "r²SCAN+rVV10, harmonic, with imaginary wavenumbers written as negative", "moving_atoms": "C9H6O3Ru", "zero_point_energy_less_the_reactants_eV": 0.06, "wavenumbers_per_cm": [3230, 3229, 3213, 3130, 3125, 3111, 2009, 1596, 1508, 1496, 1488, 1379, 1368, 1294, 1094, 1052, 1046, 1022, 996, 967, 944, 912, 891, 838, 810, 775, 761, 727, 673, 596, 572, 531, 509, 491, 475, 466, 464, 437, 434, 420, 394, 385, 377, 346, 314, 284, 275, 175, 168, 149, 139, 123, 111, 99, 75, 58, 48]}, "positions_Å": "Ti60 -0.43 2.10 10.35; Ti80 -0.06 -0.12 12.46; Ti81 -2.62 1.70 12.52; Ti82 -0.88 4.31 12.37; Ti84 2.56 -1.79 12.40; Ti85 4.37 0.86 12.49; Ti86 1.75 2.65 12.45; C93 2.09 0.39 12.97; C94 -0.45 2.17 12.51; Ru105 0.99 1.12 14.94; C106 -0.11 -0.76 15.54; C107 0.46 -0.01 16.61; C108 -0.13 1.27 16.83; C109 1.87 -0.04 16.72; H110 0.36 -1.69 15.24; H111 -1.18 -0.69 15.37; H112 0.33 1.94 17.56; H113 -1.18 1.42 16.62; H114 2.37 0.61 17.42; H115 2.41 -0.93 16.41; C116 -0.66 1.86 13.89; O117 -1.82 1.96 14.43; C118 2.79 0.59 14.16; O119 3.96 0.65 14.57; C120 1.70 2.84 15.33; O121 2.04 3.83 15.80"}, "reactions": [{"sort": "scission of its Ru–CO bond", "equation": "Ru(tmm)(CO)₃ → Ru(tmm)(CO)₂* + CO* (path 1 of 2)", "reacting_bonds": {"where_the_path's_search_began": "with the molecule's Ru brought to a Ti atom bonded to five C and eight Ti, and its C to a C atom bonded to five Ti", "bonds_to_break": ["Ru105–C116"], "pairs_that_the_search_drew_together": ["Ru105–Ti91", "C116–C101"]}, "outcome": "One saddle was found on the path. The product has a lower form, which a learned potential found and DFT relaxed, and the way to it wasn't calculated. The reaction energy is that form's.", "values": [{"quantity": "barrier, from the bound molecule to the highest saddle", "eV": {"optB88-vdW": 1.02, "RPBE": 0.93}}, {"quantity": "energy of the highest saddle, from the reactants apart", "eV": {"optB88-vdW": -0.46, "rev-vdW-DF2": -0.47, "RPBE": 1.58}}, {"quantity": "reaction energy with all the products on the surface, from the reactants apart", "eV": {"r²SCAN+rVV10": -2.13, "optB88-vdW": -1.87, "rev-vdW-DF2": -1.85, "RPBE": 0.18}, "agreement": "The slab's 3 methods with dispersion agree on the sign, and span 0.28 eV, or 13% of r²SCAN+rVV10's value. RPBE, without dispersion, has the opposite sign to r²SCAN+rVV10."}], "states": [{"state": "the path's start", "is": "a minimum", "energy_eV": -1.36, "lengths_Å": {"Ru105–C116": 2.18, "Ru105–Ti91": 2.93, "C116–C101": 1.35}, "bonded_neighbours_Å": {"Ti91": "C103 2.04, C104 2.06, C78 2.08, C100 2.28, C101 2.40", "C101": "C116 1.35, Ti88 2.28, Ti89 2.31, Ti91 2.40, Ti79 2.42, Ru105 2.42", "Ru105": "9 C at 1.90 to 2.44", "C116": "O117 1.23, C101 1.35, Ru105 2.18, Ti79 2.30"}, "bader_charges_e": {"Ti91": 1.74, "C101": -0.91, "C116": 0.57, "sum over the atoms from the gas": -0.97}, "work_function_eV": 4.01, "dipole_e_Å": 0.07, "other_bonds_since_the_reactants": "Ti79–C116, Ti79–O117, Ti87–C118, Ti87–O119, C100–Ru105, C100–C118 and C101–Ru105 formed, and Ti53–C101 and Ti65–C100 parted"}, {"state": "the saddle", "is": "a saddle", "lengths_Å": {"Ru105–C116": 3.07, "Ru105–Ti91": 2.83, "C116–C101": 1.41}, "imaginary_wavenumber_per_cm": 289, "bonded_neighbours_Å": {"Ti91": "C103 2.05, C104 2.06, C78 2.11, C100 2.26, C101 2.56", "C101": "C116 1.41, Ti89 2.28, Ti88 2.42, Ti79 2.42, Ti91 2.56, Ru105 2.29", "Ru105": "8 C at 1.90 to 2.36", "C116": "O117 1.22, C101 1.41, Ti79 2.20, Ti89 2.32"}, "bader_charges_e": {"Ti91": 1.75, "C116": 0.64, "sum over the atoms from the gas": -0.88}, "work_function_eV": 4.41, "dipole_e_Å": -0.2, "other_bonds_since_the_reactants": "Ti79–C116, Ti87–C118, Ti87–O119, Ti89–C116, C100–Ru105 and C100–C118 formed, and Ti53–C101 parted"}, {"state": "the path's end", "is": "a minimum", "energy_eV": -0.91, "lengths_Å": {"Ru105–C116": 3.31, "C116–C101": 1.55}, "bonded_neighbours_Å": {"Ti91": "C104 2.05, C103 2.08, C78 2.10, C100 2.25, C101 2.57", "C101": "C116 1.55, Ti89 2.23, Ti79 2.30, Ti88 2.47, Ti91 2.57, Ru105 2.35", "Ru105": "8 C at 1.90 to 2.37", "C116": "O117 1.25, C101 1.55, C102 1.55, Ti79 2.14, Ti89 2.23"}, "bader_charges_e": {"Ti91": 1.75, "Ru105": 0.66, "C116": 0.62, "sum over the atoms from the gas": -0.89}, "work_function_eV": 4.51, "dipole_e_Å": -0.27, "other_bonds_since_the_reactants": "Ti79–C116, Ti87–C118, Ti87–O119, Ti89–C116, C100–Ru105, C100–C118, C101–Ru105 and C102–C116 formed, and Ti53–C101 parted"}, {"state": "the settled product", "bonded_neighbours_Å": {"Ti91": "C78 2.07, C104 2.07, C103 2.13, C101 2.21, C100 2.25, C120 2.62", "C101": "Ti88 2.20, Ti91 2.21, Ti89 2.21, Ti79 2.23, Ti53 2.30, Ru105 2.36", "Ru105": "8 C at 1.90 to 2.36", "C116": "O117 1.18, C102 1.31"}, "bader_charges_e": {"Ti91": 1.76, "C101": -1.71, "Ru105": 0.65, "C116": 0.54}, "work_function_eV": 4.28, "dipole_e_Å": -0.12}], "vibrations_at_its_top": {"method": "r²SCAN+rVV10, harmonic, with imaginary wavenumbers written as negative", "moving_atoms": "C10H6O3Ru", "zero_point_energy_less_the_reactants_eV": 0.04, "wavenumbers_per_cm": [3250, 3239, 3213, 3146, 3132, 3111, 2002, 1642, 1620, 1510, 1501, 1484, 1389, 1371, 1065, 1059, 1052, 1011, 974, 971, 954, 944, 929, 858, 829, 799, 779, 661, 608, 589, 575, 541, 501, 495, 487, 473, 465, 450, 446, 437, 413, 399, 372, 355, 341, 326, 291, 262, 199, 186, 174, 151, 142, 134, 122, 100, 67, 66, 54, -260]}, "positions_Å": {"the saddle": "C78 7.62 5.95 10.38; Ti79 9.50 8.42 12.36; Ti87 3.28 5.04 12.48; Ti88 4.97 7.77 12.49; Ti89 6.70 10.29 12.39; Ti91 7.79 5.84 12.47; C100 5.58 5.54 12.87; C101 7.23 8.23 13.21; C103 8.07 3.81 12.51; C104 9.78 6.33 12.50; Ru105 6.36 6.77 14.73; C106 4.54 7.95 15.39; C107 5.42 7.52 16.44; C108 6.68 8.17 16.44; C109 5.49 6.12 16.71; H110 3.59 7.43 15.28; H111 4.54 9.00 15.15; H112 7.47 7.84 17.10; H113 6.74 9.20 16.11; H114 6.25 5.77 17.40; H115 4.61 5.51 16.60; C116 8.07 9.16 13.87; O117 8.69 9.31 14.91; C118 4.93 5.43 14.08; O119 3.88 5.00 14.56; C120 7.91 5.77 15.18; O121 8.75 5.21 15.73", "the settled product": "Ti53 7.19 8.03 10.32; C78 7.62 5.92 10.33; Ti79 9.36 8.38 12.41; Ti87 3.28 5.06 12.49; Ti88 5.01 7.73 12.41; Ti89 6.67 10.17 12.40; Ti91 7.75 5.90 12.39; C100 5.58 5.53 12.86; C101 7.17 8.02 12.62; C102 8.89 10.58 12.71; C103 8.08 3.79 12.49; C104 9.77 6.35 12.48; Ru105 6.50 6.88 14.57; C106 4.82 8.19 15.33; C107 5.81 7.82 16.29; C108 7.10 8.40 16.07; C109 5.83 6.45 16.66; H110 3.86 7.70 15.35; H111 4.81 9.22 14.98; H112 7.93 8.09 16.69; H113 7.15 9.40 15.67; H114 6.64 6.09 17.29; H115 4.91 5.89 16.69; C116 9.01 10.70 14.01; O117 9.12 10.80 15.18; C118 4.96 5.51 14.09; O119 3.93 5.14 14.65; C120 8.00 5.79 15.00; O121 8.81 5.22 15.59"}}, {"sort": "scission of its Ru–CO bond", "equation": "Ru(tmm)(CO)₃ → Ru(tmm)(CO)₂* + CO* (path 2 of 2)", "reacting_bonds": {"where_the_path's_search_began": "with only the ligand brought to a Ti atom bonded to five C and eight Ti", "bonds_to_break": ["Ru105–C120"], "pairs_that_the_search_drew_together": ["C120–Ti91"]}, "outcome": "Two saddles were found on the path. The product has a lower form, which a learned potential found and DFT relaxed, and the way to it wasn't calculated. The reaction energy is that form's.", "values": [{"quantity": "barrier, from the bound molecule to the highest saddle", "eV": {"r²SCAN+rVV10": 0.76, "optB88-vdW": 0.76, "rev-vdW-DF2": 0.67, "RPBE": 0.89}, "agreement": "The slab's 3 methods with dispersion span 0.09 eV, or 12% of r²SCAN+rVV10's value."}, {"quantity": "energy of the highest saddle, from the reactants apart", "eV": {"r²SCAN+rVV10": -1.01, "optB88-vdW": -0.73, "rev-vdW-DF2": -0.8, "RPBE": 1.54}, "agreement": "The slab's 3 methods with dispersion agree on the sign, and span 0.28 eV, or 28% of r²SCAN+rVV10's value. RPBE, without dispersion, has the opposite sign to r²SCAN+rVV10."}, {"quantity": "reaction energy with all the products on the surface, from the reactants apart", "eV": {"r²SCAN+rVV10": -1.46, "optB88-vdW": -1.11, "rev-vdW-DF2": -1.13, "RPBE": 1.18}, "agreement": "The slab's 3 methods with dispersion agree on the sign, and span 0.35 eV, or 24% of r²SCAN+rVV10's value. RPBE, without dispersion, has the opposite sign to r²SCAN+rVV10."}], "states": [{"state": "saddle 2", "is": "a saddle", "energy_eV": -1.01, "lengths_Å": {"Ru105–C120": 2.73, "C120–Ti91": 2.49}, "imaginary_wavenumber_per_cm": 244, "bonded_neighbours_Å": {"Ti91": "C104 2.07, C78 2.07, C103 2.17, C101 2.24, C116 2.34, C100 2.36, C120 2.49", "Ru105": "C118 1.93, C107 2.09, C116 2.10, C100 2.22, C108 2.23, C106 2.23, C109 2.25", "C120": "O121 1.21, C103 1.38, Ti91 2.49"}, "bader_charges_e": {"Ti91": 1.72, "Ru105": 0.58, "C120": 0.63, "sum over the atoms from the gas": -1.38}, "work_function_eV": 4.58, "dipole_e_Å": -0.31, "other_bonds_since_the_reactants": "Ti79–C116, Ti79–O117, Ti87–C118, Ti87–O119, Ti91–C116, C100–Ru105, C100–C118, C101–C116 and 1 more formed"}, {"state": "the settled product", "bonded_neighbours_Å": {"Ti91": "C78 2.04, C104 2.07, C101 2.15, C103 2.26, C100 2.32, C116 2.33, C120 2.51", "Ru105": "C118 1.99, C107 2.08, C116 2.08, C106 2.17, C108 2.20, C109 2.28, C100 2.33, O121 2.37", "C120": "O121 1.20, C103 1.30, Ti91 2.51"}, "bader_charges_e": {"Ti91": 1.72, "Ru105": 0.72, "C120": 0.43}, "work_function_eV": 4.3, "dipole_e_Å": -0.13}]}, {"sort": "scission of one of its C–H bonds", "equation": "Ru(tmm)(CO)₃ → C₇H₅O₃Ru* + H*, by C–H scission", "reacting_bonds": {"where_the_path's_search_began": "at a C bonded to one C, two H and one Ru, over one Ti atom", "bonds_to_break": ["C106–H110"], "pairs_that_the_search_drew_together": ["H110–Ti80", "C106–Ti80"]}, "outcome": "One saddle was found on the path. The product has a lower form, which a learned potential found and DFT relaxed, and the way to it wasn't calculated. The reaction energy is that form's.", "values": [{"quantity": "barrier, from the bound molecule to the highest saddle", "eV": {"r²SCAN+rVV10": 1.66, "optB88-vdW": 1.67, "rev-vdW-DF2": 1.58, "RPBE": 1.8}, "agreement": "The slab's 3 methods with dispersion span 0.09 eV, or 5% of r²SCAN+rVV10's value."}, {"quantity": "energy of the highest saddle, from the reactants apart", "eV": {"r²SCAN+rVV10": -0.11, "optB88-vdW": 0.18, "rev-vdW-DF2": 0.11, "RPBE": 2.45}, "agreement": "The slab's 3 methods with dispersion disagree on the sign, and span 0.29 eV, or 264% of r²SCAN+rVV10's value. RPBE, without dispersion, has the opposite sign to r²SCAN+rVV10."}, {"quantity": "reaction energy with all the products on the surface, from the reactants apart", "eV": {"r²SCAN+rVV10": -0.41, "optB88-vdW": -0.11, "rev-vdW-DF2": -0.15, "RPBE": 2.15}, "agreement": "The slab's 3 methods with dispersion agree on the sign, and span 0.30 eV, or 73% of r²SCAN+rVV10's value. RPBE, without dispersion, has the opposite sign to r²SCAN+rVV10."}], "states": [{"state": "the saddle", "is": "a saddle", "energy_eV": -0.11, "lengths_Å": {"C106–H110": 1.78, "H110–Ti80": 1.99, "C106–Ti80": 2.36}, "imaginary_wavenumber_per_cm": 155, "bonded_neighbours_Å": {"Ti80": "H110 1.99, C102 2.09, C92 2.13, C67 2.17, C93 2.30, C94 2.32, C106 2.36, C116 2.60", "H110": "C92 1.22, Ti80 1.99"}, "bader_charges_e": {"Ti80": 1.79, "C106": -0.49, "H110": 0.15, "sum over the atoms from the gas": -1.19}, "work_function_eV": 4.58, "dipole_e_Å": -0.31, "other_bonds_since_the_reactants": "Ti80–C116, Ti81–C116, Ti81–O117, Ti85–C118, Ti85–O119, C92–H110, C93–Ru105, C93–C118 and 1 more formed"}, {"state": "the settled product", "bonded_neighbours_Å": {"Ti80": "C102 2.09, C92 2.16, C106 2.24, C94 2.25, C67 2.25, C93 2.33", "H110": "C92 1.13"}, "bader_charges_e": {"Ti80": 1.83, "C106": -0.5, "H110": 0.05}, "work_function_eV": 4.58, "dipole_e_Å": -0.31}]}], "other_sorts_that_were_searched": [{"sort": "scission of its Ru–tmm bond", "equation": "Ru(tmm)(CO)₃ → Ru(CO)₃* + tmm*", "outcome": "The potential ranked it behind those above, so DFT didn't follow it."}], "rates": {"about": "Rates are by transition-state theory, from each named method's energies on r²SCAN+rVV10's structures, with a value for each temperature. The spread is the range of the methods' logarithms. rev-vdW-DF2 and optB88-vdW are close kin, so their agreement shows little. Gases are ideal, with their translation, rigid rotation, symmetry number and spin. Calculated vibrations are r²SCAN+rVV10's harmonic ones, of the whole molecule and of the surface's light atoms that it engages. A small imaginary one counts as real, and any under 50 cm⁻¹ is raised to that. Estimated vibrations come from a rule of ours, which turns a gas's rigid motions into soft vibrations and is fitted to calculated ones, so their prefactors are only typical ones. On 919 calculated states, most of them outside that fit, it misses the free energy's thermal part by 12% on average (about 13-fold in a rate at 280 °C), and by far more with bulky ligands, so it's shifted to match a like calculated state where there is one. Every site is taken to cover 0.2 nm², to match the calculated one, to ignore its neighbours and to trap each molecule that strikes it while it's empty. Desorption follows from that by detailed balance. “At once” marks a constant over kT/h, about 10¹³ s⁻¹, where this theory fails and no spread is given. A reaction's rate is how fast an unreacted site is converted for good, if that were its only reaction. A product can fall back until its by-product leaves, or until a further step uses it up, which is assumed to take a second. Only the time that a site spends unreacted is counted, so a rate can exceed that step's. The rate includes the wait for a molecule, so it can't exceed the collisions, and methods that all reach that limit may still differ on the barrier. Tunnelling, other conformers and a weakly bound molecule's free gliding are left out, so the spread isn't the whole error. These are single steps on an ideal face, and not rates of growth.", "celsius": [150, 250, 350, 450], "gas_pressure_Pa": 10, "log10_collisions_with_a_site_per_second": [4.2, 4.2, 4.1, 4.1], "the_whole_molecule": {"vibrations": "calculated", "entropy_of_adsorption_J_per_mol_K_at_250_C_and_1_bar": -235, "desorption": {"log10_rate_constant_per_second": {"r²SCAN+rVV10": [0.2, 4.1, 6.6, 8.5], "rev-vdW-DF2": [3.8, 7.0, 9.1, 10.6], "optB88-vdW": [3.6, 6.8, 8.9, 10.5], "spread": [3.6, 2.9, 2.5, 2.1]}}, "log10_share_of_sites_taken_if_it_did_not_react": {"r²SCAN+rVV10": [0.0, -0.3, -2.5, -4.4], "rev-vdW-DF2": [-0.1, -2.8, -5.0, -6.5], "optB88-vdW": [-0.1, -2.6, -4.8, -6.4], "spread": [0.1, 2.5, 2.5, 2.1]}}, "reactions": [{"equation": "Ru(tmm)(CO)₃ → Ru(tmm)(CO)₂* + CO* (path 1 of 2)", "note": "By r²SCAN+rVV10 at 350 °C its product mostly falls back, so its rate rests on the assumed further step, and would be higher if that is quicker.", "vibrations": "calculated", "over_its_transition_state_from_the_bound_molecule": {"log10_rate_constant_per_second": {"rev-vdW-DF2": [3.7, 5.2, 6.4], "optB88-vdW": [1.1, 3.4, 5.0, 6.2]}}, "log10_reverse_rate_constant_per_second": {"rev-vdW-DF2": [-3.8, 1.3, 2.9], "optB88-vdW": [-4.1, 1.1, 2.7]}}, {"equation": "Ru(tmm)(CO)₃ → Ru(tmm)(CO)₂* + CO* (path 2 of 2)", "note": "By r²SCAN+rVV10 at 150 °C its product mostly falls back, so its rate rests on the assumed further step, and would be higher if that is quicker.", "vibrations": "calculated", "over_its_transition_state_from_the_bound_molecule": {"log10_rate_constant_per_second": {"r²SCAN+rVV10": [3.7, 5.4, 6.6, 7.4], "rev-vdW-DF2": [4.8, 6.3, 7.3, 8.0], "optB88-vdW": [3.7, 5.4, 6.6, 7.4], "spread": [1.1, 0.9, 0.6]}}}, {"equation": "Ru(tmm)(CO)₃ → C₇H₅O₃Ru* + H*, by C–H scission", "note": "By r²SCAN+rVV10 at 150 °C its product mostly falls back, so its rate rests on the assumed further step, and would be higher if that is quicker.", "vibrations": "calculated and estimated", "over_its_transition_state_from_the_bound_molecule": {"log10_rate_constant_per_second": {"r²SCAN+rVV10": [-6.3, -2.7, 1.5], "rev-vdW-DF2": [-5.4, 0.4, 2.1], "optB88-vdW": [-6.5]}}}]}, "notes_on_the_results": {"doubts": ["The search for poses also met a reacted state (Ru(tmm)(CO)₃ → RuC₇H₆O₂* + O*) at about -3.2 eV in r²SCAN+rVV10, below the bound molecule and every product on the surface that is given. No path to it is given, so the molecule may be held more firmly than these values and rates suggest."]}, "run_times": ["placing of the adsorbate's starts, by geometry alone: 6 s on 4 vCPUs (AMD EPYC).", "relaxations with a learned potential, and not DFT, 2 runs (121 atoms): 2 to 29 s each on one shared H100.", "anneals by molecular dynamics, and relaxations with a learned potential, and not DFT, 4 runs (121 atoms): 37 to 65 s each on one shared H100.", "search for poses with the learned potential PET-MAD-S 1.6.0 and D3 (121 atoms): 1,550 s on 16 vCPUs (AMD EPYC).", "r²SCAN+rVV10 relaxation, with the learned potential PET-MAD choosing the steps, 11 runs (104 to 121 atoms): 196 to 2,309 s each on 16 vCPUs (AMD EPYC, Intel Xeon).", "r²SCAN+rVV10 single point, with a search for lower electronic states, 16 runs (104 to 121 atoms): 556 to 4,656 s each on 16 vCPUs (AMD EPYC, Intel Xeon).", "r²SCAN+rVV10 relaxation of a molecule in the DFT code, with the learned potential PET-MAD choosing the steps (17 atoms): 42 s on 8 vCPUs (AMD EPYC).", "r²SCAN+rVV10 single point of a molecule in the DFT code, with a search for lower electronic states (17 atoms): 45 s on 8 vCPUs (AMD EPYC).", "search for the step's paths with the learned potential PET-MAD and D3(BJ), 3 runs (121 atoms): 5,324 to 9,236 s each on 16 vCPUs (AMD EPYC).", "r²SCAN+rVV10 search for saddles and their ends in the DFT code, with the learned potential PET-MAD choosing the steps, 3 runs (121 atoms): 1,447 to 7,784 s each on 32 vCPUs (AMD EPYC, Intel Xeon).", "rev-vdW-DF2 single point, with a search for lower electronic states, 5 runs (104 to 121 atoms): 360 to 2,832 s each on 16 vCPUs (AMD EPYC, Intel Xeon).", "optB88-vdW single point, with a search for lower electronic states, 5 runs (104 to 121 atoms): 416 to 1,466 s each on 16 vCPUs (AMD EPYC, Intel Xeon).", "RPBE single point, with a search for lower electronic states, 5 runs (104 to 121 atoms): 343 to 1,430 s each on 16 vCPUs (AMD EPYC, Intel Xeon).", "rev-vdW-DF2 single point of a molecule in the DFT code, with a search for lower electronic states (17 atoms): 36 s on 8 vCPUs (AMD EPYC).", "optB88-vdW single point of a molecule in the DFT code, with a search for lower electronic states (17 atoms): 38 s on 8 vCPUs (AMD EPYC).", "RPBE single point of a molecule in the DFT code, with a search for lower electronic states (17 atoms): 17 s on 8 vCPUs (AMD EPYC).", "rev-vdW-DF2 single points on 4 structures in the DFT code, with a search for lower electronic states (121 atoms): 1,599 s on 16 vCPUs (AMD EPYC).", "optB88-vdW single points on 4 structures in the DFT code, with a search for lower electronic states (121 atoms): 2,356 s on 16 vCPUs (Intel Xeon).", "RPBE single points on 4 structures in the DFT code, with a search for lower electronic states (121 atoms): 5,097 s on 16 vCPUs (Intel Xeon).", "rev-vdW-DF2 single points on 3 structures in the DFT code, with a search for lower electronic states, 2 runs (121 atoms): 3,633 to 3,834 s each on 16 vCPUs (Intel Xeon).", "optB88-vdW single points on 3 structures in the DFT code, with a search for lower electronic states, 2 runs (121 atoms): 1,402 to 2,486 s each on 16 vCPUs (AMD EPYC, Intel Xeon).", "RPBE single points on 3 structures in the DFT code, with a search for lower electronic states, 2 runs (121 atoms): 1,131 to 1,246 s each on 16 vCPUs (AMD EPYC).", "r²SCAN+rVV10 force constants by finite differences in the DFT code, 13 runs (104 to 121 atoms): 625 to 11,181 s each on 16 vCPUs (AMD EPYC, Intel Xeon).", "r²SCAN+rVV10 force constants by finite differences in the DFT code (17 atoms): 810 s on 8 vCPUs (AMD EPYC)."]}